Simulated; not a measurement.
{"guest": "P", "face": "hexagonal MoSi₂(10-11)", "about": "P in place of Mo, from the face inwards. That bears on whether it gathers at the face of a growing film of MoSi2, or is buried in it. The face was cut from the crystal with a = 4.61, c = 6.60 Å, with Si outermost.", "method": "Plane-wave PAW DFT in VASP 6.6.1, with its usual datasets at 450 eV. rev-vdW-DF2 made the structures, from the proposals of the learned potential PET-MAD. RPBE, BEEF-vdW and r²SCAN+rVV10 are single points on those, with all lengths scaled to each one's own lattice. The face is an ideal one, in a small cell with no other defect, and energies are electronic unless they say otherwise. The slab is Mo18Si40, 10.2 Å thick with its lowest 18 atoms held, in a cell of 0.71 nm² by 23.8 Å. Its k-mesh is 3×3 for structures and 4×4 shifted for energies, which are extrapolated from a Gaussian smearing of 0.2 eV, and have a dipole correction. The slab's runs have no spin, and each state was tested for a magnet from one start in rev-vdW-DF2. Against rev-vdW-DF2's, lengths are +0.5% in RPBE, +0.0% in BEEF-vdW, -0.5% in r²SCAN+rVV10. The guest is counted from PH3 less 3/2 H2, in the gas, and the atom that it replaces from solid Mo, which needn't be in equilibrium with this compound.", "search": "One Mo atom was replaced in each of 4 of its planes. At each site, PET-MAD relaxed 32 starts up to 1.5 Å off the site, and DFT the lowest one or two that stayed within 2.4 Å of it and left the other atoms on theirs. Any structure in which whole planes of the film had slid was set aside, even if lower, since these values are for the unfaulted film. The guest may be lower between the atoms, on top of the face, or where a neighbour has filled the site, none of which is sought here, and nor is any barrier.", "known_errors": ["Our check against measurements, mostly quoted ones, had only lone atoms in pure metals, with no halogen and only two on a lattice site. It added the interstitials' zero-point energies. For the deepest H's energy against the enthalpy of solution in the bulk, in 14 cases (H), rev-vdW-DF2 was off by a mean 0.11 eV (24% of their mean size), and by 21% in the changes between them, which met our mark. The first figure is 42% in RPBE, 52% in BEEF-vdW and 23% in r²SCAN+rVV10. For the face's state against the deepest, beside the enthalpy of segregation, in 15 cases (C, S, Si and H), rev-vdW-DF2 was off by a mean 0.29 eV (23% of their mean size), and by 56% in the changes between them, which missed our mark. The first figure is 25% in RPBE, 25% in BEEF-vdW and 30% in r²SCAN+rVV10. Those on a lattice site were off by 0.70 eV (50%) and 0.75 eV (79%), against measurements that we had marked beforehand as weak.", "In random samples, the differences between a case's states and tops moved by a mean 0.01 eV (1% of their mean size) and at most 0.10 eV, in 174 cases, with two more k-points each way in rev-vdW-DF2. Lone atoms' formation energies then moved by a mean 0.01 eV (1% of their mean size) and at most 0.14 eV, in 171 cases. The Bader charges' grid wasn't tested.", "Our DFT code, a second code with its own datasets, differed on the energies between states and tops by a mean 0.02 eV (1% of their mean size) and at most 0.14 eV, in 122 cases, and in r²SCAN+rVV10 by a mean 0.02 eV (1% of their mean size) and at most 0.15 eV, in 122 cases. It didn't repeat the formation energies.", "On lattice sites, a larger slab moved those differences in rev-vdW-DF2 by a mean 0.11 eV (13% of their mean size) and at most 0.53 eV, in 18 cases, and the formation energies by a mean 0.09 eV (5% of their mean size) and at most 0.59 eV, in 20 cases.", "Between the atoms, a larger slab moved those differences in rev-vdW-DF2 by a mean 0.08 eV (4% of their mean size) and at most 0.37 eV, in 9 cases, and the formation energies by a mean 0.05 eV (4% of their mean size) and at most 0.20 eV, in 9 cases.", "With three times the starts, on the same potential, 1 of 119 states and 1 of 15 tops were new or over 0.05 eV lower."], "sites": [{"site_under_the_outermost_atoms_Å": 1.2, "the_guest_lies": "beside or over the vacancy, rather than in it", "formation_energy_eV": {"rev-vdW-DF2": 1.25, "RPBE": 1.74, "BEEF-vdW": 1.55, "r²SCAN+rVV10": 1.6, "range": "0.49 eV, 32% of their mean size", "signs": "agree"}, "energy_over_that_at_4.6_Å_eV": {"rev-vdW-DF2": -2.6, "RPBE": -2.62, "BEEF-vdW": -2.65, "r²SCAN+rVV10": -2.96, "range": "0.36 eV, 13% of their mean size", "signs": "agree"}, "in_rev-vdW-DF2": {"move_off_the_site_Å": 1.83, "height_over_the_clean_face's_outermost_atoms_Å": 0.53, "nearest_neighbours_Å": {"Si": [2.27, 2.35, 2.39]}, "bader_charge_e": -0.96, "largest_move_of_a_film_atom_Å": 1.43, "it_and_its_neighbours_Å": "P 0.00 0.00 0.53; Si 1.56 0.86 -0.88; Si -1.66 -0.20 -1.12; Si 0.33 -2.32 0.04"}}, {"site_under_the_outermost_atoms_Å": 1.7, "the_guest_lies": "beside or over the vacancy, rather than in it", "formation_energy_eV": {"rev-vdW-DF2": 1.42, "RPBE": 1.99, "BEEF-vdW": 1.79, "r²SCAN+rVV10": 1.78, "range": "0.57 eV, 33% of their mean size", "signs": "agree"}, "energy_over_that_at_4.6_Å_eV": {"rev-vdW-DF2": -2.42, "RPBE": -2.36, "BEEF-vdW": -2.41, "r²SCAN+rVV10": -2.78, "range": "0.42 eV, 17% of their mean size", "signs": "agree"}, "in_rev-vdW-DF2": {"move_off_the_site_Å": 1.67, "height_over_the_clean_face's_outermost_atoms_Å": -0.32, "nearest_neighbours_Å": {"Si": [2.24, 2.25, 2.47], "Mo": [2.57]}, "bader_charge_e": -1.09, "largest_move_of_a_film_atom_Å": 0.98, "it_and_its_neighbours_Å": "P 0.00 0.00 -0.32; Si 1.41 1.72 -0.59; Si 0.69 -2.14 -0.37; Si -0.99 -1.16 -2.26; Mo -2.29 0.83 -1.14"}}, {"site_under_the_outermost_atoms_Å": 2.4, "the_guest_lies": "beside or over the vacancy, rather than in it", "formation_energy_eV": {"rev-vdW-DF2": 2.55, "RPBE": 3.07, "BEEF-vdW": 2.89, "r²SCAN+rVV10": 3.01, "range": "0.52 eV, 18% of their mean size", "signs": "agree"}, "energy_over_that_at_4.6_Å_eV": {"rev-vdW-DF2": -1.3, "RPBE": -1.29, "BEEF-vdW": -1.31, "r²SCAN+rVV10": -1.55, "range": "0.26 eV, 19% of their mean size", "signs": "agree"}, "in_rev-vdW-DF2": {"move_off_the_site_Å": 1.72, "height_over_the_clean_face's_outermost_atoms_Å": -0.87, "nearest_neighbours_Å": {"Si": [2.21, 2.3, 2.37, 2.46]}, "bader_charge_e": -1.22, "largest_move_of_a_film_atom_Å": 0.97, "it_and_its_neighbours_Å": "P 0.00 0.00 -0.87; Si -0.88 2.01 -0.63; Si 2.16 -0.25 -0.13; Si -1.09 -1.56 0.55; Si -1.65 -0.13 -2.69"}}, {"site_under_the_outermost_atoms_Å": 4.6, "the_guest_lies": "in the site", "formation_energy_eV": {"rev-vdW-DF2": 3.85, "RPBE": 4.35, "BEEF-vdW": 4.2, "r²SCAN+rVV10": 4.56, "range": "0.71 eV, 17% of their mean size", "signs": "agree"}, "in_rev-vdW-DF2": {"move_off_the_site_Å": 0.79, "height_over_the_clean_face's_outermost_atoms_Å": -4.08, "nearest_neighbours_Å": {"Si": [2.34, 2.4, 2.46, 2.59, 2.68, 2.75], "Mo": [2.61, 2.75]}, "bader_charge_e": -0.9, "largest_move_of_a_film_atom_Å": 0.34, "it_and_its_neighbours_Å": "P 0.00 0.00 -4.08; Si -1.08 1.89 -3.21; Si -2.03 -1.19 -4.54; Si -1.05 -0.75 -1.99; Si 2.24 1.31 -4.03; Mo 0.87 0.95 -1.81; Si 0.50 2.04 -5.75; Si 2.24 -0.99 -2.84; Mo -1.94 1.23 -5.59"}}], "doubts": ["Some of these results are doubtful; see the notes after them."], "notes_on_the_results": {"doubts": ["The state at 1.2 Å has one of the film's atoms 1.4 Å off its site, so its energy includes that rearrangement.", "The state at 1.7 Å isn't the lowest that was found. A structure with the guest over 2.4 Å from the site lies 0.31 eV lower, in rev-vdW-DF2 on the structures' mesh, and such structures weren't sought for themselves.", "The state at 2.4 Å isn't the lowest that was found. A structure with one of the film's atoms moved by over 1.5 Å lies 0.86 eV lower, in rev-vdW-DF2 on the structures' mesh, and such structures weren't sought for themselves."]}, "run_times": ["rev-vdW-DF2 single points on a crystal at several volumes in VASP, 2 runs (1 to 9 atoms): 353 to 502 s each on 16 vCPUs (AMD EPYC, Intel Xeon).", "RPBE single points on a crystal at several volumes in VASP, 2 runs (1 to 9 atoms): 25 to 166 s each on 16 vCPUs (AMD EPYC, Intel Xeon).", "BEEF-vdW single points on a crystal at several volumes in VASP, 2 runs (1 to 9 atoms): 420 to 733 s each on 16 vCPUs (AMD EPYC).", "r²SCAN+rVV10 single points on a crystal at several volumes in VASP, 2 runs (1 to 9 atoms): 94 to 584 s each on 16 vCPUs (AMD EPYC).", "a search with the learned potential PET-MAD, 5 runs (58 atoms): 46 to 123 s each on 16 vCPUs (AMD EPYC, Intel Xeon).", "rev-vdW-DF2 relaxation of a slab in VASP, with the learned potential PET-MAD choosing the steps, 10 runs (58 atoms): 481 to 829 s each on 16 vCPUs (AMD EPYC, Intel Xeon).", "rev-vdW-DF2 single point on a slab in VASP, with Bader's charges by critic2, 6 runs (58 atoms): 392 to 580 s each on 16 vCPUs (AMD EPYC).", "RPBE, BEEF-vdW and r²SCAN+rVV10 single points on a slab in VASP, 5 runs (58 atoms): 1,697 to 2,780 s each on 16 vCPUs (AMD EPYC).", "rev-vdW-DF2 test for spin in VASP, 5 runs (58 atoms): 633 to 1,389 s each on 16 vCPUs (AMD EPYC, Intel Xeon).", "rev-vdW-DF2 relaxation of a molecule, and its single points in four functionals, in VASP, 2 runs (2 to 4 atoms): 132 to 197 s each on 16 vCPUs (AMD EPYC)."]}